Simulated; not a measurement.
{"formula": "Ca6AuIn2", "space_group": "P4_2/mnm", "property": "barrier to an atom's migration", "of": {"atom": "Ca", "mechanism": "vacancy", "path": "the easiest"}, "method": {"name": "r²SCAN in a supercell, on paths from nudged elastic bands in the learned potential PET-MAD", "program": "The DFT code, with UPET 0.3.1 and ASE 3.30 for the paths", "known_error": "For vacancies in eight pure metals in our tests, plain r²SCAN missed measured barriers by 0.12 eV on average."}, "notes": ["The barrier is the least energy, above the lowest form of one isolated vacancy, at which the hops that were found join into an endless path. The energy to make the vacancy, its binding to other defects, and zero-point motion are left out.", "The supercell has 72 atoms and repeats every 14.5 Å, with the crystal's lattice held. The vacancy is neutral, since the crystal is a metal.", "The potential's own figures and the size corrections come from structures that the learned potential PET-MAD relaxed and DFT didn't. The potential was trained on r²SCAN.", "Only hops between Ca's own sites were tried, though in an alloy a path through another element's may be lower.", "Each energy has its own size correction, for the strain between the defect and its periodic copies, which the potential finds in a cell of 288 atoms.", "An element's sites are numbered in the order in which the structure lists them.", "The search follows a limited number of forms and hops, and can miss a lower path.", "Fixed settings of the search for hops, unless a run says otherwise: BFGS relaxes the defect's forms to 0.015 eV/Å or for 150 steps, whichever comes first. Each hop is first relaxed halfway along, in up to 5 of the roomiest ways past the atoms in between. Only hops that may bear on a barrier, and a few more, get a band, by one of those ways. Another way gets one only if its middle lies below that band's top, so a lower way can be missed. A band starts with 5 to 9 images between its ends, and has springs of 1 eV/Å² and the improved tangent. FIRE moves it to 0.3 eV/Å or for 25 steps, and then, with its top image climbing and looser limits for the others, to 0.04 eV/Å or for 80 steps. A band that passes a resting place is split there. A top image that hasn't settled is then moved on its own, by BFGS. A hop is given up if its ends relax to other places, if over 0.12 eV/Å is left on its top image, or if an atom jumps over 2.2 Å between images. In a larger cell BFGS relaxes each form and saddle to 0.01 eV/Å or for 110 steps, with a saddle kept from moving along its unstable mode, or along its band if none is found. It counts as lost there if its fastest atom's distance to one of its 4 nearest neighbours changes by over 0.3 Å. Any band still running 120 minutes into the search is stopped, and so is any relaxation at 180 minutes.", "Fixed settings of the denser bands in PET-MAD: up to 12 hops that still have no saddle, and may decide the easiest path or the barrier that was asked for, get such bands from two starts, and keep the lower. Those have 7 to 35 images between their ends, whatever number the run has set, and springs of 5 eV/Å². FIRE moves them whole for up to 250 steps, and only then do their top images climb, by BFGS. They are given up 220 minutes into the search, and in this potential the search's other two limits on time are 180 minutes longer than usual.", "Fixed settings of DFT's correction of a hop: it takes up to 10 quasi-Newton steps, which start from the potential's force constants and move no atom over 0.2 Å. They end once the next is predicted to change the energy by under 0.02 eV, or 0.06 after the last that is allowed, and that change is added. A saddle whose first forces reach 0.15 eV/Å (rms) is also tested by a step off it, if any step is left.", "The values leave out spin–orbit coupling."], "values": {"barrier_eV": 0.75, "path_crosses_the_crystal": "along c", "hops_calculated_in_DFT": [{"between": "two Ca1 sites", "atoms_move_by_Å": [3.61, 3.61], "saddle_above_the_lowest_form_eV": 0.75}], "neighbours_of_the_atom_that_moves_farthest": {"at_the_limiting_saddle": "1 Au at 3.00 Å and 2 In at 3.28 Å", "nearest_other_atom_there": "Ca at 3.51 Å", "nearest_Au_there_had_they_not_moved": "2.74 Å", "nearest_Au_when_it_is_on_its_lattice_site": "2 at 3.16 Å"}, "size_correction_in_the_barrier_eV": 0.08, "by_the_learned_potential_alone": {"barrier_eV": 0.67, "energies_along_the_limiting_hop_without_size_correction_eV": [0.0, 0.19, 0.41, 0.56, 0.59, 0.55, 0.4, 0.17, 0.0], "limiting_hop_bows_by_Å": 0.0}}, "structure": {"cell": {"a": 10.226, "c": 5.359}, "sites": [["Ca", "4f", 0.384, 0.384, 0], ["Ca", "8i", 0.0349, 0.2983, 0], ["Au", "2a", 0, 0, 0], ["In", "4g", 0.2865, 0.7135, 0]], "relaxed_in": "r²SCAN", "starting_structure": "a calculated one from the Alexandria database"}, "ground_state": {"method": "r²SCAN", "program": "dft", "energy_above_hull_meV_per_atom": 17, "magnetic_order": "none"}, "notes_on_the_results": {"notes": ["As the potential relaxes it, without DFT, the vacancy is at Ca1. A plain vacancy at Ca2 isn't stable.", "On the potential's vacancy and saddle, r²SCAN found forces of 0.04 eV/Å (rms). Relaxing them in r²SCAN moved atoms by up to 0.06 Å. That took 1 step for the vacancy and 1 step for the saddle.", "Of 7 candidate hops, the potential has a finished band for 2. With no correction for the cell's size, it has the limiting hop's top at 0.59 eV. The lowest hop that this calculation left to the potential is one in which 2 atoms move together, by 3.68 and 3.61 Å, with its top at 0.90 eV. Those with no finished band include one of 3.35 Å along ⟨110⟩, whose roughly relaxed middle lies at 0.03 eV.", "Joining hops into one network in all three directions takes 0.97 eV, by a calculation that rests partly on structures which only the potential relaxed.", "In the supercell the potential has 0.59 eV for the saddle that limits its own easiest path, and on the same structures, with no atom moved, a second potential, PET-OMat, has 0.62 eV."]}, "run_times": {"this_property": ["The learned potential PET-MAD, relaxations and nudged elastic bands for a vacancy's hops, then single points of the smaller cell in PET-OMat (71 atoms, at least 2 paths, minima and saddles relaxed again with 287 atoms): 2.2 min on 16 vCPUs (Intel Xeon).", "The learned potential PET-MAD, finite-difference Hessian to precondition DFT's steps, 2 runs (71 atoms): 43 to 45 s each on 4 vCPUs (AMD EPYC).", "r²SCAN single point, 4 runs (71 atoms, 3×3×3 k-mesh): 64 s to 4.1 min each on 16 vCPUs, summing to 10 min.", "Together these used 3.4 vCPU-hours."]}}